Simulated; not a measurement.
{"formula": "MgZnSe2", "space_group": "Pnma", "property": "refractive index and optical absorption", "method": {"name": "r²SCAN+rVV10 by independent particles, moved to HSE06's gap, without excitons, local fields, phonons or spin–orbit coupling", "program": "dft", "known_error": "In our tests on 54 crystals with direct gaps over 1.2 eV, it missed the refractive index measured below the gap by 3% on average, while Abbe numbers were about a quarter too high, and absorption near the edge was often only half the measured."}, "notes": ["The onsets share the error of HSE06's gap. In our tests on 150 semiconductors to which it gave 1 to 4 eV, HSE06 missed the measured gap by 0.3 eV on average, and was up to about 1 eV too narrow in ionic ones.", "The remaining notes are on the crystal's structure and ground state.", "The gap in r²SCAN+rVV10 is typically 20 to 30% too narrow, by our tests."], "caution": "Some of these results are doubtful; see the notes after them.", "structure": {"cell": {"a": 10.282, "b": 4.124, "c": 10.606}, "sites": [["Mg", "4c", 0.0415, 0.25, 0.1271], ["Zn", "4c", 0.116, 0.25, 0.5494], ["Se", "4c", 0.3486, 0.25, 0.535], ["Se", "4c", 0.475, 0.25, 0.1433]], "relaxed_in": "r²SCAN+rVV10", "starting_structure": "a calculated one from the Alexandria database"}, "values": {"refractive_index_at_long_wavelengths": 2.13, "electronic_permittivity": 4.55, "refractive_index_at_589_nm": 2.23, "refractive_index_at_589_nm_by_polarisation": {"along a": 2.27, "along b": 2.25, "along c": 2.18}, "birefringence_at_long_wavelengths": 0.073, "birefringence_at_589_nm": 0.086, "abbe_number": 15, "onset_of_direct_absorption_at_1_per_μm_eV": 3.23, "onset_above_band_gap_eV": 0.1, "onset_of_direct_absorption_at_10_per_μm_eV": 4.04, "direct_absorption_at_589_nm_per_μm": 0, "efficiency_of_an_ideal_solar_cell_0.5_μm_thick_by_direct_absorption_percent": 2.6}, "ground_state": {"method": "r²SCAN+rVV10", "program": "dft", "energy_above_hull_meV_per_atom": 148, "magnetic_order": "none"}, "notes_on_the_results": {"notes": ["Every transition is moved up by 0.53 eV, which makes the least direct gap 3.13 eV, as in HSE06. That is also its band gap.", "The transition across r²SCAN+rVV10's least direct gap, at Γ, is allowed: its Kane energy 2|p|²/m is 3.50 eV, as a mean over polarisations (0.00 along a, 11 along b and 0.00 along c).", "Some polarisation reaches 1 per μm at 3.14 eV, and at 3.46 eV all of them do, a spread of 0.32 eV. By axis, it is first reached at 3.38 eV along a, 3.14 eV along b and 3.46 eV along c.", "Up to 10 eV, the mean ε₂, smoothed by 0.1 eV, has peaks of 7.7 at 5.5 eV and 7.2 at 7.8 eV.", "Sunlight (AM1.5G) offers 1.2 mA/cm² above the band gap of 3.13 eV, of which a film 500 nm thick on a mirror, with no reflection at its front, absorbs 1.0. With only the radiative loss of a perfect absorber with that gap, a film's efficiency would be 2.6%.", "Spin–orbit coupling, which is left out, narrows the band gap by 0.06 eV, and may move the onsets by as much.", "The remaining notes are on the crystal's structure and ground state.", "Another structure of this formula, one from Alexandria in space group Pna2_1, lies 124 meV per atom below the crystal."]}, "run_times": {"this_property": ["HSE06 single point (16 atoms, 32 k-points): 20 s on 32 vCPUs (AMD EPYC).", "r²SCAN+rVV10 single point with independent-particle optics (16 atoms, 40 k-points, 20-point k-mesh for the optics, 188 bands, k·p interpolation between the k-points): 1.9 min on 4 vCPUs (AMD EPYC).", "r²SCAN+rVV10 single point with independent-particle optics (16 atoms, 40 k-points, 1 k-point for the optics, 35 empty bands): 49 s on 4 vCPUs (AMD EPYC).", "Together these used 21 vCPU-minutes."]}}